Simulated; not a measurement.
{"formula": "Sc6Co5Pd", "space_group": "Cmmm", "property": "magnetocrystalline anisotropy and orbital moments", "method": {"name": "r²SCAN with spin–orbit coupling, in the projected form, by second variation, summed by tetrahedra", "program": "dft", "known_error": "On 20 ferromagnetic metals in our tests, given their measured structures and orders, it had the measured easy direction for 16 and the anisotropy constant within a factor of two for 10, but another order can reverse its sign. r²SCAN has no unique form for spins that can tilt. On 60 random magnets with small cells, in the DFT code but with smearing, older PAW data and coarser k-meshes, the spin–orbit part in its multicollinear form, which we trust less, differed from the projected form's by a median of 21%, and had the other sign for 6. In the projected form, second variation came within 10% of self-consistent runs for 56 of the 58 of those that had both."}, "notes": ["The anisotropy is for 0 K, and includes the dipolar energy. We haven't tested the orbital moments against measurements.", "An element's sites are numbered as they come in the structure.", "The remaining notes are on the crystal's structure and ground state.", "r²SCAN puts the magnetic metals Cr, Fe and Co too low in energy beside many of their compounds, so one that has been made can seem unstable, most of all where that element is among its competing phases.", "r²SCAN can give a metal moments that are too large, or that the real one lacks, and can choose the wrong order."], "caution": "Some of these results are doubtful; see the notes after them.", "structure": {"cell": {"a": 4.489, "b": 13.458, "c": 6.349}, "sites": [["Sc", "4k", 0, 0, 0.2413], ["Sc", "8n", 0, 0.3295, 0.2464], ["Co", "2b", 0.5, 0, 0], ["Co", "4i", 0, 0.1655, 0], ["Co", "4j", 0, 0.1665, 0.5], ["Pd", "2c", 0.5, 0, 0.5]], "relaxed_in": "r²SCAN", "starting_structure": "a calculated one from the Alexandria database"}, "values": {"anisotropy_constant_MJ_per_m3": 0.018, "anisotropy_energy_meV_per_magnetic_atom": 0.0044, "easy_axis": "b", "hard_axis": "c", "direction_is_clear_of_the_k_point_error": false, "spin_magnetisation_T": 0.11, "orbital_moments_μB": {"spins along b": {"Sc1": -0.008, "Sc2": -0.009, "Co1": 0.046, "Co2": 0.043, "Co3": 0.044, "Pd": 0.015}, "spins along a": {"Sc1": -0.008, "Sc2": -0.009, "Co1": 0.046, "Co2": 0.043, "Co3": 0.045, "Pd": 0.014}}}, "ground_state": {"method": "r²SCAN", "program": "dft", "energy_above_hull_meV_per_atom": 8, "magnetic_order": "ferromagnetic"}, "notes_on_the_results": {"notes": ["Spin–orbit coupling is added to the collinear state by second variation. In r²SCAN the spin moments within atomic spheres are Sc1 −0.32, Sc2 −0.34, Co1 1.28, Co2 1.23, Co3 1.30, Pd 0.10 μB. The magnetic atoms are taken to be those of Co1, Co2 and Co3.", "The easiest direction comes out as b. Spins along a cost 0.0044 meV per magnetic atom more, and along c, the hardest, 0.0078. The barrier between the first two is K = 0.0182 MJ/m³, to within about 0.0159 from the k-points and how they are summed. K is too near its error, so which direction is easier isn't settled.", "In meV per magnetic atom, the energy along a less that along b is made of +0.0026 from spin–orbit coupling in second variation with smearing, +0.0019 from removing the smearing and −0.0001 from the dipolar fields between the atoms (without a sample's shape). Half the change in each element's spin–orbit energy is Sc −0.0006, Co −0.0030, Pd +0.0063. That splits what two elements cause together equally between them, and would add up to the first part if second order were exact. The shares leave out what removing the smearing adds, so they are at best a rough guide to which element causes the anisotropy.", "Orbital moments are means over a site's atoms, projected on orthogonalised (Löwdin) atomic orbitals, in second variation, and positive where parallel to the atom's spin.", "The anisotropy field 2|K|/M would be 0.44 T and the hardness 1.44, but no field, magnetic hardness or energy product is given as a value, since K's sign isn't settled.", "The dipolar part is summed over the spin density of the run without spin–orbit coupling. It leaves out each atom's field on itself, taking an atom to be all the points that lie nearest to it. With touching spheres as the atoms, it would be +0.0000 meV per magnetic atom, in place of −0.0001.", "In its projected form, r²SCAN sees the spin density only along the direction that is being tested, so a tilt of the spins away from that direction has no exchange field.", "The finest k-mesh has 2,400 points. The directions' energies are summed on it by tetrahedra, which have no smearing but converge more slowly with the k-mesh. The density, the spin and orbital moments and the elements' shares have a Gaussian smearing of 0.1 eV. The PAW data and the cutoff, of 561 eV, are the defaults of the DFT code."]}, "run_times": {"this_property": ["r²SCAN single point (12 atoms, 300 k-points, spin-polarised): 29 s on 8 vCPUs (Intel Xeon).", "NumPy and SciPy, dipolar sum over the spin density: 6 s on 8 vCPUs (Intel Xeon).", "r²SCAN single point with force-theorem magnetic anisotropy, continued from the converged state (12 atoms, 300 k-points, 2,400-point k-mesh for the non-self-consistent bands, spin-polarised): 4.2 min on 8 vCPUs (Intel Xeon).", "Together these used 38 vCPU-minutes."]}}